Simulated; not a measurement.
{"material": "amorphous SiO₂/largely crystalline HfO₂ with an oxide layer of 75% In and 25% Ge", "family": "dipole layers between amorphous silica and largely crystalline hafnia", "design": {"dopant": "Ge", "codopant": "In", "share": 75}, "added_cations_1e14_per_cm2": {"Ge": 1.81, "In": 5.44}, "method": "Learned potentials made this structure. NEP89 quenched the two films, and PET-MAD relaxed them, and then, with every mass set to 25 u, melted the middle of the stack at 5000 K, held it at 3200 K for 4.5 ps, cooled it to 1400 K in 9 ps and then to 100 K, and relaxed it. r²SCAN at 500 eV (PAW, Γ point, dipole correction) then relaxed it for up to 12 steps, towards 0.12 eV/Å. Atoms tagged 0 stayed where the potentials put them, and those tagged 2 moved as one body. The undoped stacks' and crystalline oxides' values were calculated beforehand in the DFT code, with the same PAW files. A threshold shift is the vacuum step of a blank, which is the same stack with a layer of HfO₂, less this stack's.", "check_against_measurements": "This method missed its check: for six elements, differences between mean shifts were 0.32 V off, where 0.25 was allowed and predicting no change gives 0.44. That supports a large change's direction, and not its size. The other quantities are unchecked. No measured shift was compared for Ge. No measured shift was compared for In.", "limits": "There is no silicon channel, gate metal or fixed charge, and the layer was put at the interface by hand. The potentials have no explicit long-range electrostatics. PET-MAD's energies favour large dipoles more than r²SCAN's do, so it probably exaggerates differences between layers. The slab's free faces can set its gap. The melt's height is fixed by an assumed volume for each oxide, which the added thickness mostly repeats.", "note": "This is one small glass. Its step scatters from glass to glass by 0.6 to 1.2 V, depending on the layer, so only the mean of many is a prediction. A state's shares are as the DFT code divides it among the atoms, and another division would give other shares.", "zero_of_the_shifts": "The blank only adds HfO₂ to HfO₂, which should shift nothing, yet its vacuum step lies 0.26 ± 0.05 V from that of the stack with no layer, for an unknown cause. So the zero of these shifts is unsure by about that much, and those from the blank were mostly more negative than the measured ones. This layer's mean shift is negative from the blank and positive from the stack with no layer, so the calculation doesn't show which way it moves a threshold.", "threshold_shift_of_all_cells_V": {"mean": -0.143, "standard_error": 0.076, "cells": 127, "mean_from_the_stack_with_no_layer": 0.118}, "r2SCAN": {"vacuum_step_hafnia_less_silica_eV": -2.02, "slab_gap_eV": 2.972, "highest_filled_state_shares": {"O": 0.96, "Si": 0.02, "Hf": 0.0, "In": 0.01, "Ge": 0.0}, "lowest_empty_state_shares": {"O": 0.55, "Si": 0.01, "Hf": 0.07, "In": 0.34, "Ge": 0.03}, "threshold_shift_V": 0.994, "largest_force_left_eV_per_angstrom": 0.064, "dopants": {"Ge": {"effective_coordination_number": 4.39, "oxygen_bond_angstrom": 1.8, "share_of_its_oxygens_on_Si": 0.22, "share_of_its_oxygens_on_Hf": 0.78}, "In": {"effective_coordination_number": 4.65, "oxygen_bond_angstrom": 2.115, "share_of_its_oxygens_on_Si": 0.23, "share_of_its_oxygens_on_Hf": 0.77}}, "Si_O_Si_bridges": 42, "oxygens_on_one_Si": 12, "O_O_bonds": 0}, "structure_from_the_learned_potentials": {"cell_angstrom": [10.5, 10.5, 29.0], "elements": "O Si O Si O O O O O O Si O Si O O O O Si O Si O O O Si O O Si O O O O Si Si Si O O Si O Si O O O O O O O Si Si Si O Si O Si Si O Si O O O O Si O Si Si O O O O O O Si O O Hf O O O O O O O Hf O O Hf O O Hf Hf Hf Hf O O O O O Hf O O O O O Hf O Hf Hf Hf O Hf O Hf Hf O O O Hf O Hf Hf O O O O Hf O O O O O O Hf O O Hf O O Hf O O Hf Hf O O O O O O O In O O In In In O Ge O In O Ge O O O O In", "tags": "100011000101101101011011100110011111000111001110001001111000010000000100112112122211122211122211212112212121122112112112212212222112221121122211111111111111111111111", "positions_angstrom": [[2.723, 5.113, 11.02], [8.499, 0.38, 6.459], [6.005, 5.307, 8.052], [9.253, 5.872, 6.994], [6.037, 4.336, 17.48], [7.07, 3.502, 9.81], [2.183, 1.842, 8.24], [8.112, 10.235, 7.902], [0.698, 2.908, 6.32], [7.468, 7.218, 10.59], [9.8, 2.844, 7.167], [9.812, 6.326, 10.765], [1.014, 1.797, 9.356], [5.594, 0.103, 7.433], [3.192, 5.275, 13.596], [8.738, 1.123, 10.707], [1.512, 9.627, 7.909], [6.409, 8.392, 10.978], [10.091, 1.973, 8.503], [8.94, 7.35, 9.853], [4.346, 3.817, 9.723], [7.318, 10.379, 5.447], [6.438, 1.068, 9.675], [2.238, 5.785, 12.373], [6.281, 9.108, 9.531], [7.854, 5.862, 6.162], [1.434, 7.113, 6.145], [10.092, 9.925, 12.276], [2.861, 8.552, 9.891], [1.994, 0.681, 5.88], [9.397, 4.352, 7.533], [10.072, 8.889, 13.518], [9.785, 10.351, 10.744], [3.118, 3.569, 10.766], [9.575, 7.408, 13.131], [2.359, 7.367, 12.153], [5.011, 2.874, 6.244], [5.503, 6.865, 5.944], [4.252, 7.87, 5.952], [5.232, 6.098, 15.764], [0.486, 3.046, 17.056], [0.69, 0.45, 10.187], [9.069, 6.907, 8.258], [4.816, 9.271, 5.236], [9.381, 8.937, 10.002], [3.642, 2.754, 12.044], [6.334, 4.919, 15.991], [2.5, 8.381, 8.3], [2.096, 2.129, 6.636], [8.59, 2.023, 6.437], [3.372, 8.428, 11.464], [5.71, 4.23, 5.663], [5.738, 3.947, 8.928], [9.74, 5.951, 12.371], [8.675, 4.886, 12.887], [7.332, 2.038, 10.592], [0.723, 5.388, 12.743], [1.685, 7.072, 7.764], [0.053, 6.23, 6.026], [9.991, 10.393, 6.153], [1.025, 9.971, 6.379], [4.925, 7.895, 11.398], [6.66, 10.376, 8.615], [6.28, 5.552, 6.45], [3.852, 8.416, 7.419], [5.303, 1.534, 5.362], [3.381, 3.003, 6.21], [5.571, 2.79, 7.789], [1.128, 8.597, 5.55], [1.668, 2.907, 10.343], [5.718, 0.02, 5.81], [2.946, 6.941, 5.459], [1.129, 0.093, 20.2], [5.616, 0.421, 16.011], [6.318, 9.182, 21.944], [3.227, 7.716, 15.183], [7.936, 10.424, 20.052], [6.316, 3.935, 21.945], [6.116, 9.056, 15.083], [8.069, 3.609, 23.756], [8.068, 8.86, 23.757], [4.566, 5.049, 22.239], [0.944, 8.96, 14.332], [3.205, 3.767, 15.697], [9.801, 4.581, 16.177], [9.817, 9.183, 21.941], [1.075, 1.166, 23.704], [8.067, 10.298, 22.231], [10.105, 6.728, 19.493], [2.794, 9.611, 14.55], [6.162, 3.877, 19.353], [9.82, 1.208, 21.75], [4.569, 1.166, 23.703], [2.814, 3.936, 21.946], [6.668, 7.59, 17.735], [6.726, 10.45, 17.679], [4.569, 10.296, 22.232], [4.393, 0.022, 20.092], [1.065, 3.606, 23.764], [8.915, 9.549, 14.518], [4.591, 7.826, 19.128], [6.318, 6.459, 21.754], [2.817, 7.712, 23.336], [3.179, 6.404, 17.521], [2.817, 2.46, 23.331], [6.479, 6.965, 19.696], [9.818, 2.462, 23.332], [1.306, 5.226, 19.954], [3.074, 6.564, 19.533], [1.063, 8.86, 23.758], [1.067, 5.047, 22.238], [2.973, 1.983, 16.614], [7.001, 0.934, 14.527], [2.82, 1.213, 21.744], [7.543, 2.422, 19.286], [4.775, 7.777, 16.876], [4.563, 3.607, 23.759], [2.862, 1.504, 19.715], [2.756, 5.78, 15.545], [9.82, 3.932, 21.945], [8.06, 1.17, 23.701], [2.276, 0.595, 18.015], [1.074, 6.419, 23.708], [1.066, 10.299, 22.23], [4.06, 9.632, 16.436], [2.822, 6.462, 21.751], [2.816, 9.187, 21.949], [9.817, 6.458, 21.754], [8.069, 6.418, 23.709], [2.685, 3.254, 18.437], [6.088, 0.874, 19.43], [6.316, 1.209, 21.745], [4.569, 8.856, 23.757], [6.318, 7.71, 23.336], [0.801, 5.648, 15.602], [1.409, 7.743, 19.569], [9.818, 7.715, 23.333], [4.773, 5.368, 20.054], [10.026, 8.076, 17.936], [6.315, 2.461, 23.329], [8.069, 5.048, 22.236], [4.568, 6.416, 23.713], [9.738, 0.286, 17.772], [4.783, 1.585, 17.497], [7.017, 9.308, 12.231], [8.313, 7.727, 19.856], [4.096, 1.289, 14.899], [6.096, 3.802, 14.762], [9.45, 1.414, 19.646], [3.317, 9.617, 12.599], [7.596, 5.233, 19.964], [0.989, 9.529, 18.458], [4.224, 3.242, 13.873], [10.235, 1.218, 15.96], [0.643, 2.577, 19.826], [7.238, 9.767, 13.922], [1.666, 0.774, 15.442], [8.229, 9.117, 18.134], [10.097, 5.077, 18.209], [0.987, 3.844, 18.691], [7.934, 5.248, 15.942], [6.878, 2.299, 12.104], [9.297, 2.846, 15.1], [4.82, 2.51, 19.916], [7.82, 3.152, 13.645]]}, "structure_after_r2SCAN": {"cell_angstrom": [10.5, 10.5, 29.0], "elements": "O Si O Si O O O O O O Si O Si O O O O Si O Si O O O Si O O Si O O O O Si Si Si O O Si O Si O O O O O O O Si Si Si O Si O Si Si O Si O O O O Si O Si Si O O O O O O Si O O Hf O O O O O O O Hf O O Hf O O Hf Hf Hf Hf O O O O O Hf O O O O O Hf O Hf Hf Hf O Hf O Hf Hf O O O Hf O Hf Hf O O O O Hf O O O O O O Hf O O Hf O O Hf O O Hf Hf O O O O O O O In O O In In In O Ge O In O Ge O O O O In", "tags": "100011000101101101011011100110011111000111001110001001111000010000000100112112122211122211122211212112212121122112112112212212222112221121122211111111111111111111111", "positions_angstrom": [[2.658, 5.225, 10.8], [8.499, 0.38, 6.459], [6.005, 5.307, 8.052], [9.253, 5.872, 6.994], [5.908, 4.48, 17.232], [7.075, 3.504, 9.795], [2.183, 1.842, 8.24], [8.112, 10.235, 7.902], [0.698, 2.908, 6.32], [7.468, 7.21, 10.571], [9.8, 2.844, 7.167], [9.836, 6.366, 10.709], [0.999, 1.812, 9.341], [5.594, 0.103, 7.433], [3.244, 5.364, 13.358], [8.71, 1.166, 10.732], [1.512, 9.627, 7.909], [6.394, 8.376, 10.937], [10.091, 1.973, 8.503], [8.934, 7.384, 9.827], [4.332, 3.855, 9.68], [7.318, 10.379, 5.447], [6.412, 1.053, 9.673], [2.232, 5.86, 12.187], [6.278, 9.09, 9.498], [7.854, 5.862, 6.162], [1.434, 7.113, 6.145], [10.032, 9.972, 12.293], [2.88, 8.601, 9.856], [1.994, 0.681, 5.88], [9.397, 4.352, 7.533], [10.011, 8.899, 13.505], [9.76, 10.389, 10.749], [3.03, 3.656, 10.629], [9.566, 7.42, 13.077], [2.304, 7.454, 12.062], [5.011, 2.874, 6.244], [5.503, 6.865, 5.944], [4.252, 7.87, 5.952], [5.17, 6.191, 15.451], [0.479, 3.12, 16.706], [0.676, 0.491, 10.219], [9.069, 6.907, 8.258], [4.816, 9.271, 5.236], [9.356, 8.976, 10.003], [3.484, 2.82, 11.911], [6.258, 5.027, 15.748], [2.5, 8.381, 8.3], [2.096, 2.129, 6.636], [8.59, 2.023, 6.437], [3.375, 8.48, 11.406], [5.71, 4.23, 5.663], [5.738, 3.947, 8.928], [9.768, 5.988, 12.299], [8.72, 4.925, 12.849], [7.293, 2.039, 10.566], [0.751, 5.416, 12.634], [1.685, 7.072, 7.764], [0.053, 6.23, 6.026], [9.991, 10.393, 6.153], [1.025, 9.971, 6.379], [4.911, 7.894, 11.378], [6.66, 10.376, 8.615], [6.28, 5.552, 6.45], [3.852, 8.416, 7.419], [5.303, 1.534, 5.362], [3.381, 3.003, 6.21], [5.571, 2.79, 7.789], [1.128, 8.597, 5.55], [1.561, 3.022, 10.248], [5.718, 0.02, 5.81], [2.946, 6.941, 5.459], [0.924, 0.092, 19.867], [5.462, 0.534, 15.804], [6.121, 9.158, 21.613], [3.211, 7.808, 14.908], [7.765, 10.407, 19.737], [6.118, 3.911, 21.614], [5.972, 9.078, 14.956], [7.871, 3.585, 23.425], [7.871, 8.837, 23.426], [4.369, 5.026, 21.908], [0.862, 9.002, 14.342], [3.129, 3.881, 15.461], [9.73, 4.66, 15.854], [9.619, 9.159, 21.609], [0.877, 1.143, 23.373], [7.869, 10.274, 21.9], [9.968, 6.734, 19.169], [2.711, 9.728, 14.377], [5.96, 3.851, 19.06], [9.623, 1.185, 21.418], [4.371, 1.143, 23.372], [2.617, 3.912, 21.615], [6.594, 7.557, 17.411], [6.47, 10.36, 17.453], [4.371, 10.273, 21.9], [4.184, 0.003, 19.766], [0.868, 3.583, 23.433], [8.815, 9.495, 14.498], [4.51, 7.842, 18.851], [6.12, 6.436, 21.423], [2.619, 7.689, 23.004], [3.104, 6.474, 17.216], [2.619, 2.436, 23.0], [6.358, 6.919, 19.353], [9.62, 2.439, 23.001], [1.134, 5.247, 19.636], [2.967, 6.614, 19.208], [0.865, 8.836, 23.427], [0.87, 5.024, 21.907], [2.79, 2.114, 16.338], [6.964, 0.925, 14.42], [2.622, 1.189, 21.412], [7.339, 2.401, 18.953], [4.736, 7.89, 16.533], [4.366, 3.583, 23.428], [2.693, 1.522, 19.411], [2.684, 5.886, 15.285], [9.623, 3.908, 21.614], [7.863, 1.146, 23.37], [2.098, 0.657, 17.693], [0.876, 6.396, 23.376], [0.868, 10.275, 21.899], [3.897, 9.747, 16.197], [2.624, 6.439, 21.42], [2.618, 9.164, 21.618], [9.619, 6.435, 21.423], [7.872, 6.395, 23.378], [2.556, 3.304, 18.196], [5.898, 0.854, 19.169], [6.118, 1.186, 21.414], [4.371, 8.833, 23.426], [6.121, 7.687, 23.005], [0.73, 5.773, 15.372], [1.272, 7.756, 19.227], [9.62, 7.691, 23.002], [4.576, 5.349, 19.745], [9.878, 8.087, 17.624], [6.118, 2.438, 22.998], [7.872, 5.025, 21.905], [4.37, 6.392, 23.382], [9.558, 0.316, 17.459], [4.647, 1.702, 17.251], [7.006, 9.315, 12.166], [8.169, 7.696, 19.542], [3.978, 1.374, 14.659], [6.03, 3.859, 14.572], [9.27, 1.419, 19.327], [3.299, 9.718, 12.462], [7.422, 5.174, 19.683], [0.843, 9.546, 18.114], [4.188, 3.33, 13.672], [10.116, 1.244, 15.689], [0.445, 2.6, 19.486], [7.168, 9.752, 13.854], [1.544, 0.936, 15.111], [8.08, 9.12, 17.818], [9.92, 5.082, 17.888], [0.84, 3.878, 18.381], [7.856, 5.326, 15.686], [6.73, 2.31, 12.042], [9.209, 2.887, 14.879], [4.627, 2.497, 19.676], [7.744, 3.221, 13.482]]}, "run_times": ["melt and quench of 2 cells with the learned potential PET-MAD, 64 runs (165 atoms): 2,403 to 6,592 s each on 4 vCPUs (AMD EPYC, Intel Xeon).", "r²SCAN relaxation, 128 runs (165 atoms): 144 to 1,420 s each on 16 vCPUs (AMD EPYC, Intel Xeon).", "HSE06 single point, 4 runs (165 atoms): 436 to 690 s each on 16 vCPUs (AMD EPYC, Intel Xeon)."]}